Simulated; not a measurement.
{"formula": "MoB2", "space_group": "R-3m", "property": "electron–phonon coupling and superconductivity", "method": {"name": "Harmonic phonons and their coupling to the electrons by linear response in r²SCAN, without spin–orbit coupling, and then the isotropic Eliashberg equations, with an assumed μ* of 0.13, the conventional value (arXiv:cond-mat/9604124), which we take at the phonons' root mean square energy", "program": "dft", "known_error": "In our tests on 39 superconductors it gave 0.3 to 5.5 times the measured transition temperature, and typically 1.3 times, on 20 its λ was typically 1.5 times the value inferred from experiment, and a few metals that hardly superconduct, or don't, got transitions of up to 12 K."}, "notes": ["The mesh of phonons stands for a supercell 11 Å wide. The electrons' smearing of 0.4 eV, with which the phonons were calculated, can hide a weak charge-density wave. For the sums over the Fermi surface, the phonons and their coupling were interpolated onto a much denser mesh.", "Our own script gets the gap at 0 K, which is Δ and not 2Δ, from the isotropic transition by Mitrović's fit, the coherence length from that gap, and the penetration depth from λ and the plasma energy, as means over directions for a crystal without defects."], "caution": "Some of these results are doubtful; see the notes after them.", "values": {"electron_phonon_coupling_lambda": 0.4, "lambda_by_the_element_that_moves": {"Mo": 0.26, "B": 0.13}, "three_lowest_branches_share_of_lambda_percent": 44, "most_strongly_coupled_share_of_the_zone_that_gives_half_of_lambda_percent": 41, "superconducting_temperature_K": 0.64, "superconducting_temperature_at_other_mu_star_K": {"0.10": 1.5, "0.16": 0.21}, "superconducting_temperature_anisotropic_K": 0.86, "superconducting_temperature_by_mcmillans_formula_K": 0.74, "superconducting_temperature_by_allen_and_dynes_formula_K": 0.75, "superconducting_gap_meV": 0.098, "london_penetration_depth_nm": 37, "coherence_length_nm": 1000, "sommerfeld_coefficient_with_phonon_enhancement_mJ_per_K2_per_mol_of_formula_units": 3.0, "states_of_both_spins_at_fermi_level_per_eV_per_atom": 0.3, "plasma_energy_eV": 6.3, "root_mean_square_fermi_speed_1e6_m_per_s": 0.67, "coupling_weighted_logarithmic_mean_phonon_energy_meV": 37, "coupling_weighted_root_mean_square_phonon_energy_meV": 48, "lambda_times_mean_square_phonon_energy_meV2": 910, "phonon_energy_below_which_half_of_lambda_lies_meV": 29, "highest_phonon_energy_meV": 120}, "measured": ["Measured on MoB2 (phase not stated): Sommerfeld coefficient 1.13 mJ/(K²·mol of atoms)."], "structure": {"cell": {"a": 3.014, "c": 20.861}, "sites": [["Mo", "6c", 0, 0, 0.0755], ["B", "6c", 0, 0, 0.1816], ["B", "6c", 0, 0, 0.3322]], "relaxed_in": "r²SCAN", "starting_structure": "a calculated one from the Materials Project"}, "ground_state": {"method": "r²SCAN", "program": "dft", "energy_above_hull_meV_per_atom": 0, "magnetic_order": "none"}, "notes_on_the_results": {"notes": ["The anisotropic transition temperature is from equations that let the gap vary over the Fermi surface, and follow the density of states away from the Fermi level. At a quarter of that temperature, the middle 90% of the states at the Fermi level have gaps of 0.079 to 0.163 meV, a spread of 69% of their mean. With a transition under 1 K, that spread is unsure, and isn't among the values.", "With an eighth of the points on the mesh for the Fermi surface, λ comes out 3% higher, and the transition 0.2 K higher. The full mesh's density of states is within 3% of the converged one. The phonons' own mesh wasn't refined. The phonons were calculated directly at none of the wavevectors that would double the primitive cell, so an instability there could be missed."]}, "run_times": {"this_property": ["r²SCAN single point, 2 runs (6 atoms): 7 s (200 k-points) and 14 s (2,000 k-points) on 4 vCPUs (AMD EPYC).", "r²SCAN relaxation (6 atoms, 784 k-points, 4 steps): 12 s on 4 vCPUs (AMD EPYC).", "r²SCAN DFPT electron–phonon coupling with its ground state, Boltzmann resistivity and Eliashberg equations (6 atoms, 675 k-points, 25-point q-mesh, 12,800-point fine k- and q-mesh): 48 min on 16 vCPUs (AMD EPYC).", "Together these used 13 vCPU-hours."]}}